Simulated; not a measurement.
{"formula": "CsErZnTe3", "space_group": "Cmcm", "property": "relaxed structure and ground state", "method": {"name": "r²SCAN+D4", "program": "our DFT code", "in_general": "The crystal is relaxed with density functional theory in our DFT code, a plane-wave PAW code, using r²SCAN+D4, with spin. That is r²SCAN, a meta-GGA functional, with the D4 correction for dispersion forces. DFT starts from a learned potential's guess (PET-MAD or PET-OMat) where that lies near the starting structure, and from the starting structure too where the guess goes far. A few collinear magnetic orders are tried wherever a moment survives, and the relaxation keeps the starting symmetry unless such an order lowers it. All this is at 0 K, for perfectly ordered crystals, without zero-point energy, spin–orbit coupling or a Hubbard U. D4 adds an attraction between pairs of atoms, whose strength goes by their elements, their numbers of neighbours and their estimated charges, and a term for triples. For many elements the pairs' strength can change abruptly with the number of neighbours, which put steps of up to 40 meV per atom in the energies of their measured crystals as we scaled the cells. Such steps turned up with Be, Na, Mg, K, Ca, Cr, Mn, Fe, Co, Ni, Rb, Sr, Tc, Ru, Pd, In, Sn, Cs, Ba, Eu, Re, Os, Tl and Pb, though seldom with some of them. Smaller ones, of up to about 7 meV per atom, also turned up with some of the other elements, most often Mo and W.", "caveats": ["Holding 4f in the core leaves false steps in formation energy. Beyond La's own error against measurement, our sesquioxides in plain r²SCAN are bound too weakly by 0.4 eV for each Pr, 0.25 for Nd and 0.1 for Sm, and too strongly by up to 0.1 for Tb to Er and 0.2 for Tm.", "The steps are smaller in alloys. The energy above competing phases mostly cancels these steps. A frozen 4f shell overstates the lanthanides' contraction. In our r²SCAN tests against measured cells, insulators' volumes were typically 2% too large with Pr or Nd and 1 to 2% too small with Dy to Tm, against 0.5% too large with Y, La or Lu.", "Spin–orbit coupling, which is left out, may narrow this gap. In our tests on 257 tellurides, pooled over methods from PBE and r²SCAN to hybrids and G₀W₀, it took 0.2 eV off the gap in the median, and up to 0.6.", "Our PAW files hold the 4f electrons of Er in the core, as those of a trivalent ion, so its 4f moments and levels are left out unless a method treats that shell by name."]}, "notes": ["Er is calculated as trivalent, with its 4f electrons held in the core, so their moment and levels are left out. Its PAW file is pslibrary's, regenerated by Quantum ESPRESSO 7.5's atomic code with an added f projector that was set by agreement with VASP.", "Holding 4f in the core leaves false steps in formation energy. Beyond La's own error against measurement, our sesquioxides in plain r²SCAN are bound too weakly by 0.4 eV for each Pr, 0.25 for Nd and 0.1 for Sm, and too strongly by up to 0.1 for Tb to Er and 0.2 for Tm. Gd's and Lu's, with 4f in the valence, are 0.15 and 0.2 too weak on that scale. The steps are smaller in alloys. The energy above competing phases mostly cancels these steps. A frozen 4f shell overstates the lanthanides' contraction. In our r²SCAN tests against measured cells, insulators' volumes were typically 2% too large with Pr or Nd and 1 to 2% too small with Dy to Tm, against 0.5% too large with Y, La or Lu.", "The dispersion term of r²SCAN+D4 can change abruptly with an atom's number of neighbours. As we scaled measured crystals' cells, this put steps of up to 5 meV per atom in the energies of some with Cs. We didn't check this crystal or its elements' references for such a step. One could make its cell and energy wrong."], "structure": {"cell": {"a": 4.369, "b": 16.933, "c": 11.575}, "sites": [["Cs", "4c", 0, 0.2548, 0.25], ["Er", "4a", 0, 0, 0], ["Zn", "4c", 0, 0.539, 0.25], ["Te", "4c", 0, 0.9419, 0.25], ["Te", "8f", 0, 0.3796, 0.5564]], "relaxed_in": "r²SCAN+D4", "starting_structure": "a measured one from the Crystallography Open Database", "before_relaxation": {"space_group": "Cmcm", "cell": {"a": 4.36, "b": 16.706, "c": 11.534}, "sites": [["Cs", "4c", 0, 0.2552, 0.25], ["Er", "4a", 0, 0, 0], ["Zn", "4c", 0, 0.5398, 0.25], ["Te", "4c", 0, 0.9412, 0.25], ["Te", "8f", 0, 0.3779, 0.5552]]}}, "values": {"volume_Å3_per_atom": 35.68, "density_g_per_cm3": 5.81, "band_gap_eV": 1.76, "least_direct_gap_eV": 1.76, "magnetic_order_without_4f_moments": "none"}, "measured": ["Measured at 153 K: a = 4.360 Å, b = 16.706 Å and c = 11.534 Å (Yao et al., Inorganic Chemistry, 2004; COD 4312036). The relaxed volume is 1.9% larger. In the measured cell, the relaxed fractional coordinates put every atom within 0.04 Å of its measured place."], "notes_on_the_results": {"notes": ["Relaxed CsErZnTe₃: space group Cmcm, 12 atoms in the primitive cell, 35.68 Å³ per atom, 5.81 g/cm³", "Neighbours: Cs has 8 Te (2 at 3.85, 4 at 3.87 and 2 at 4.13 Å). Er has 6 Te at 3.06 Å [ErTe₆ octahedron]. Zn has 4 Te (2 at 2.63 and 2 at 2.73 Å) [ZnTe₄ tetrahedron, angles 106 to 117°]. Te1 has 2 Zn at 2.73 Å (106° apart), 2 Er at 3.06 Å and 2 Cs at 3.85 Å. Te2 has 1 Zn at 2.63 Å, 2 Er at 3.06 Å and 3 Cs (2 at 3.87 and 1 at 4.13 Å). The shortest Er–Zn distance is 3.69 Å.", "Formation energy: −1.295 eV per atom, from bcc Cs (space group Im-3m), hcp Er (space group P6_3/mmc), hcp Zn (space group P6_3/mmc) and trigonal Te (space group P3_121).", "Magnetism: no moments survive from a start with parallel spins. Er's 4f moment is left out, since its 4f electrons are held in the core.", "Band gap (r²SCAN+D4): 1.76 eV, direct, at Γ. Spin–orbit coupling, which is left out, may narrow this gap. In our tests on 257 tellurides, pooled over methods from PBE and r²SCAN to hybrids and G₀W₀, it took 0.2 eV off the gap in the median, and up to 0.6."]}, "run_times": {"this_calculation": ["Our DFT code, r²SCAN+D4 single point (12 atoms, 24 k-points, spin-polarised): 24 s on 4 vCPUs (AMD EPYC).", "Our DFT code, r²SCAN+D4 relaxation (12 atoms, 24 k-points, 7 steps): 32 s on 4 vCPUs (AMD EPYC).", "Our DFT code, r²SCAN+D4 relaxation (12 atoms, 120 k-points, 3 steps): 9 s on 16 vCPUs (AMD EPYC).", "Our DFT code, r²SCAN+D4 single point with band energies (12 atoms, 24 k-points, bands at 48 k-points): 18 s on 16 vCPUs (AMD EPYC).", "Our DFT code, r²SCAN+D4 single point with band energies (12 atoms, 24 k-points, bands at 4 k-points): 9 s on 4 vCPUs (AMD EPYC).", "Together these used 12 vCPU-minutes."]}}